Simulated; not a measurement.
{"formula": "Fe2MnAl", "space_group": "P4/mmm", "property": "magnetic ground state among collinear orders", "method": {"name": "r²SCAN", "program": "dft", "known_error": "On metals of V to Ni other than oxides and halides in our tests, it told rightly whether a magnet has a net moment or is an antiferromagnet in 82 of 96, made strong magnets' net moments 14% too large on average, and gave moments to 13 of 22 that have no magnetic order. Its competing phases and elements may have used any of our builds. Put on one zero, their energies agreed within 0.13 meV per atom in nine of ten, but about one magnetic run in fifty ended in another state."}, "notes": ["The moments are spins alone, and a site's is that within a sphere whose radius is about 0.4 of its atom's shortest bond.", "Moments that are too large can reverse the polarisation's sign, as they do in iron.", "r²SCAN puts the magnetic metals Cr, Fe and Co too low in energy beside many of their compounds, so one that has been made can seem unstable, most of all where that element is among its competing phases.", "In our tests r²SCAN made most magnetic metals' net moments too large, a few by over half. A weak moment can be several times too large, and even a large one may not be real."], "caution": "Some of these results are doubtful; see the notes after them.", "structure": {"cell": {"a": 3.583, "c": 3.929}, "sites": [["Fe", "2e", 0, 0.5, 0.5], ["Mn", "1a", 0, 0, 0], ["Al", "1c", 0.5, 0.5, 0]], "relaxed_in": "r²SCAN", "starting_structure": "a calculated one from the Open Quantum Materials Database"}, "values": {"magnetic_order": "ferromagnetic", "kind_of_order_is_decided_in_this_method": true, "net_moment_μB_per_formula_unit": 8.03, "magnetisation_T": 1.86, "site_moments_μB": {"Fe": 2.64, "Mn": 3.1, "Al": -0.15}, "spin_polarisation_at_fermi_level_percent": -69, "list_of_orders": [{"order": "parallel spins", "energy_meV_per_magnetic_atom": 0}, {"order": "spins opposed in none of the Fe–Fe pairs at 2.53 Å and half of the Fe–Mn pairs at 2.66 Å", "energy_meV_per_magnetic_atom": 25}, {"order": "spins opposed in half of the Fe–Fe pairs at 2.53 Å and 1/4 of the Fe–Mn pairs at 2.66 Å", "energy_meV_per_magnetic_atom": 122}, {"order": "Fe opposed to Mn (spins opposed in none of the Fe–Fe pairs at 2.53 Å and all of the Fe–Mn pairs at 2.66 Å)", "energy_meV_per_magnetic_atom": 169}, {"order": "spins opposed in all of the Fe–Fe pairs at 2.53 Å and half of the Fe–Mn pairs at 2.66 Å", "energy_meV_per_magnetic_atom": 293}]}, "measured": ["Measured on MnFe2Al (Fm-3m): saturation moment per atom 0.3425 μB (2 K, spontaneous magnetization).", "Measured on AlFe2Mn (Fm-3m): saturation moment per atom 0.33 μB (spontaneous magnetisation).", "Measured on Fe2MnAl (L21): saturation moment per atom 0.395 μB (spontaneous magnetisation at 4.2 or 5 K).", "Measured on AlFe2Mn (Fm-3m): saturation moment per atom 0.295 μB (spontaneous magnetisation)."], "ground_state": {"method": "r²SCAN", "program": "dft", "energy_above_hull_meV_per_atom": 37}, "notes_on_the_results": {"notes": ["By their coarse meshes of k-points, the list's energies can be several meV off.", "The polarisation is averaged over about 0.1 eV, and is negative since it favours the minority spin.", "The crystal's relaxation moved far from the starting structure.", "Another structure of this formula, one from the Materials Project in space group F-43m, lies 23 meV per atom below the crystal.", "This is the lowest state found from 14 collinear starts. The list's distances and energies, per Fe or Mn atom, are from rougher runs with fewer k-points, on the structure relaxed from parallel spins. With the two compared states relaxed and with the full k-points, the best other state lies 19.9 meV per Fe or Mn atom higher. The list leaves out further states, from +265 up."]}}